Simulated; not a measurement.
{"material": "monolayer ZrS₂ on IrTe₂", "family": "contacts to monolayer semiconductors", "design": {"channel": "ZrS2", "contact": "IrTe2", "face": null}, "system": "monolayer ZrS₂ on IrTe₂", "channel": "ZrS₂", "contact": "IrTe₂", "contact_structure": "1T", "contact_face": "(0001)", "method": "One unstrained sheet on a slab of the contact, relaxed in r²SCAN+rVV10 by our DFT code, with 0.1 eV of Gaussian smearing, from a structure that the learned potential PET-MAD had chosen and relaxed. The Fermi level and the electrostatic potential are from r²SCAN+rVV10 single points in our DFT code. The work of separation is from r²SCAN+rVV10 single points on the whole and its two parts, in our DFT code. The free sheet's HSE06 band edges, from our DFT code, with corrections for spin–orbit coupling and the k-mesh from r²SCAN+rVV10 in VASP 6.6.1 (our patched build), are placed by the electrostatic potential at the sheet's innermost atoms. The values are the cells' weighted mean. The contact's top face has distorted and its underside hasn't, so the change in the vacuum level is counted from that top face, with the sheet removed and the contact's atoms left in place. That face's work function is from a single point on each bare slab, in r²SCAN+rVV10 in our DFT code, and wasn't checked against experiment.", "check_against_measurements": {"summary": "Against published spectra of 18 monolayers on clean conductors (such as those of Bruix et al.), hole barriers were 0.20 eV off (root mean square, and 0.64 at worst), and the change from one channel to another 0.13 eV off, while three monolayer transistors' electron barriers (Xing et al. and Liu et al.) were 0.16 to 0.63 eV under the calculated ones. The change from one contact to another is much less sure: in those spectra it was 0.23 eV off, no better than predicting no change (0.20), and in devices, mostly of thicker flakes that were calculated as one sheet, it was 0.34 eV off against 0.42, a gain that rests on one laboratory's series, with only 5 of 14 large calculated changes measured at half their size or more. One more measured contact gave no result, as its relaxation didn't settle. A later comparison, with one spectrum each of MoSSe, WSSe, PtTe₂, phosphorene, arsenene and PbI₂ (such as that of Sakano et al.), was worse: their hole barriers were 0.38 eV off (0.73 for phosphorene), and a change of channel 0.41 eV, against 0.73 for predicting none. Beyond those, only the dichalcogenides of Mo and W, PtSe₂, InSe and GaSe were compared. The other properties, the metallic compounds and most of the other contacts weren't.", "properties": {"electron barrier": {"bar": "missed, with an error of 0.23 eV in a change of contact in spectra, against 0.20 for predicting no change, though it met the bar in devices and, over all the spectra, for a change of channel", "least_change_taken_as_resolved": "0.45 eV"}, "hole barrier": {"bar": "missed, with an error of 0.23 eV in a change of contact in spectra, against 0.20 for predicting no change, though it met the bar in devices and, over all the spectra, for a change of channel", "least_change_taken_as_resolved": "0.45 eV"}}, "failed": {"a barrier's change between two contacts, against spectra": "an error in a change of 0.23 eV, against a bar of 0.40 and 0.20 for predicting no change, though it beat that against devices"}}, "limits": "This is an ideal, clean and static contact to an undoped sheet, unlike a metal that is evaporated straight onto one. The free sheet's edges are moved rigidly, which leaves out the contact's screening of the gap and the mixing of their states. Barriers read from transistors can be far lower. Only pure Fe, Co and Ni have spin, and no charge density wave is looked for, though a contact's free top layer can relax into one. The sheet can shift one thin slab's work function by up to about 0.3 eV.", "definitions": "The electron barrier is the sheet's conduction edge less the Fermi level, and the hole barrier the Fermi level less its valence edge. The spacing is between the two facing planes of atoms. The work of separation parts the two without letting either relax.", "free_sheet": {"structure": "1T", "lattice_A": [3.678, 3.678], "ionisation_energy_eV": 7.059, "electron_affinity_eV": 5.073}, "values": {"electron_barrier_eV": 0.298, "hole_barrier_eV": 1.688, "work_function_of_slab_underside_eV": 5.123, "work_function_of_bare_top_face_eV": 4.976, "vacuum_level_change_on_adding_sheet_eV": 0.363, "rigid_work_of_separation_J_per_m2": 0.278, "spacing_between_outer_planes_A": 3.328}, "cells": [{"contact_thickness": "2 layers", "contact_strains": [0.0366, -0.0403], "area_A2": 187.46, "weight": 1, "values": {"electron_barrier_eV": 0.298, "hole_barrier_eV": 1.688, "work_function_of_slab_underside_eV": 5.123, "work_function_of_bare_top_face_eV": 4.976, "vacuum_level_change_on_adding_sheet_eV": 0.363, "rigid_work_of_separation_J_per_m2": 0.278, "spacing_between_outer_planes_A": 3.328}, "largest_force_eV_per_A": 0.036, "structure_from_learned_potential": {"cell_A": [[-3.678, 12.741, 0.0], [-14.712, 0.0, 0.0], [0.0, 0.0, 28.382]], "symbols": ["Zr", "S", "S", "Zr", "S", "S", "Zr", "S", "S", "Zr", "S", "S", "Zr", "S", "S", "Zr", "S", "S", "Zr", "S", "S", "Zr", "S", "S", "Zr", "S", "S", "Zr", "S", "S", "Zr", "S", "S", "Zr", "S", "S", "Zr", "S", "S", "Zr", "S", "S", "Zr", "S", "S", "Zr", "S", "S", "Te", "Te", "Te", "Te", "Te", "Te", "Te", "Te", "Te", "Te", "Te", "Te", "Te", "Te", "Ir", "Ir", "Ir", "Ir", "Ir", "Ir", "Ir", "Ir", "Ir", "Ir", "Ir", "Ir", "Ir", "Ir", "Te", "Te", "Te", "Te", "Te", "Te", "Te", "Te", "Te", "Te", "Te", "Te", "Te", "Te", "Te", "Te", "Te", "Te", "Te", "Te", "Te", "Te", "Te", "Te", "Te", "Te", "Te", "Te", "Ir", "Ir", "Ir", "Ir", "Ir", "Ir", "Ir", "Ir", "Ir", "Ir", "Ir", "Ir", "Ir", "Ir", "Te", "Te", "Te", "Te", "Te", "Te", "Te", "Te", "Te", "Te", "Te", "Te", "Te", "Te"], "positions_A": [[-26.519, 6.748, 19.947], [-26.523, 8.87, 21.382], [-24.692, 7.82, 18.49], [-28.361, 9.944, 19.96], [-28.368, 12.09, 21.352], [-26.519, 10.99, 18.507], [-30.195, 13.129, 19.891], [-30.194, 15.258, 21.308], [-28.337, 14.185, 18.44], [-32.029, 16.303, 19.871], [-32.032, 18.405, 21.352], [-30.187, 17.401, 18.429], [-22.837, 6.745, 19.93], [-22.829, 8.866, 21.369], [-20.995, 7.809, 18.468], [-24.68, 9.937, 19.966], [-24.668, 12.08, 21.357], [-22.853, 10.972, 18.481], [-26.517, 13.127, 19.927], [-26.518, 15.266, 21.331], [-24.679, 14.178, 18.458], [-28.352, 16.308, 19.879], [-28.352, 18.416, 21.345], [-26.5, 17.383, 18.441], [-19.159, 6.748, 19.93], [-19.16, 8.876, 21.358], [-17.314, 7.814, 18.481], [-21.0, 9.936, 19.936], [-20.988, 12.078, 21.328], [-19.162, 10.984, 18.455], [-22.838, 13.119, 19.898], [-22.828, 15.246, 21.325], [-21.003, 14.175, 18.417], [-24.672, 16.306, 19.903], [-24.674, 18.424, 21.348], [-22.83, 17.374, 18.446], [-15.484, 6.751, 19.963], [-15.497, 8.883, 21.377], [-13.664, 7.824, 18.5], [-17.324, 9.944, 19.93], [-17.326, 12.086, 21.324], [-15.474, 10.994, 18.473], [-19.16, 13.124, 19.873], [-19.149, 15.243, 21.306], [-17.308, 14.185, 18.403], [-20.997, 16.301, 19.891], [-21.006, 18.411, 21.353], [-19.159, 17.386, 18.451], [0.016, -0.127, 15.189], [-2.759, 2.836, 15.196], [-6.707, 1.804, 15.196], [-10.696, 0.852, 15.216], [-1.434, 6.357, 15.471], [-5.555, 5.622, 15.228], [-9.495, 4.652, 15.196], [-13.471, 3.678, 15.216], [-4.42, 9.009, 15.469], [-8.296, 8.29, 15.46], [-12.184, 7.326, 15.466], [-7.584, 11.692, 15.171], [-11.564, 10.746, 15.177], [-15.465, 9.827, 15.224], [-0.489, 2.135, 13.909], [-3.214, 5.191, 13.927], [-7.234, 4.05, 13.895], [-11.21, 3.095, 13.894], [-2.424, 8.168, 13.885], [-6.162, 7.908, 13.896], [-9.994, 7.01, 13.961], [-13.921, 6.045, 13.997], [-5.35, 10.88, 13.887], [-9.347, 10.057, 13.84], [-13.272, 9.092, 13.854], [-4.42, 1.21, 13.911], [-8.44, 0.238, 13.91], [-16.093, 12.028, 13.891], [-2.148, 0.512, 12.614], [-4.923, 3.462, 12.628], [-8.948, 2.472, 12.555], [-12.932, 1.531, 12.557], [-4.16, 7.045, 12.327], [-7.829, 6.233, 12.558], [-11.712, 5.33, 12.616], [-0.972, 4.396, 12.64], [-7.152, 9.745, 12.341], [-11.078, 8.783, 12.355], [-14.967, 7.812, 12.359], [-9.841, 12.413, 12.597], [-13.836, 11.434, 12.59], [-3.049, 10.46, 12.559], [0.0, 0.0, 9.786], [-2.89, 2.73, 9.786], [-6.831, 1.82, 9.786], [-10.772, 0.91, 9.786], [-1.839, 6.371, 9.786], [-5.78, 5.461, 9.786], [-9.721, 4.55, 9.786], [-13.662, 3.64, 9.786], [-4.729, 9.101, 9.786], [-8.67, 8.191, 9.786], [-12.611, 7.281, 9.786], [-7.619, 11.831, 9.786], [-11.56, 10.921, 9.786], [-15.501, 10.011, 9.786], [-0.613, 2.124, 8.427], [-3.503, 4.854, 8.427], [-7.444, 3.944, 8.427], [-11.385, 3.034, 8.427], [-2.452, 8.494, 8.427], [-6.393, 7.584, 8.427], [-10.334, 6.674, 8.427], [-14.275, 5.764, 8.427], [-5.342, 11.225, 8.427], [-9.283, 10.314, 8.427], [-13.224, 9.404, 8.427], [-4.554, 1.214, 8.427], [-8.495, 0.303, 8.427], [-16.114, 12.135, 8.427], [-2.277, 0.607, 7.0], [-5.167, 3.337, 7.0], [-9.108, 2.427, 7.0], [-13.049, 1.517, 7.0], [-4.116, 6.977, 7.0], [-8.057, 6.067, 7.0], [-11.998, 5.157, 7.0], [-1.226, 4.247, 7.0], [-7.006, 9.708, 7.0], [-10.947, 8.798, 7.0], [-14.888, 7.888, 7.0], [-9.896, 12.438, 7.0], [-13.837, 11.528, 7.0], [-3.065, 10.618, 7.0]]}, "structure_after_dft": {"cell_A": [[-3.678, 12.741, 0.0], [-14.712, 0.0, 0.0], [0.0, 0.0, 28.382]], "symbols": ["Zr", "S", "S", "Zr", "S", "S", "Zr", "S", "S", "Zr", "S", "S", "Zr", "S", "S", "Zr", "S", "S", "Zr", "S", "S", "Zr", "S", "S", "Zr", "S", "S", "Zr", "S", "S", "Zr", "S", "S", "Zr", "S", "S", "Zr", "S", "S", "Zr", "S", "S", "Zr", "S", "S", "Zr", "S", "S", "Te", "Te", "Te", "Te", "Te", "Te", "Te", "Te", "Te", "Te", "Te", "Te", "Te", "Te", "Ir", "Ir", "Ir", "Ir", "Ir", "Ir", "Ir", "Ir", "Ir", "Ir", "Ir", "Ir", "Ir", "Ir", "Te", "Te", "Te", "Te", "Te", "Te", "Te", "Te", "Te", "Te", "Te", "Te", "Te", "Te", "Te", "Te", "Te", "Te", "Te", "Te", "Te", "Te", "Te", "Te", "Te", "Te", "Te", "Te", "Ir", "Ir", "Ir", "Ir", "Ir", "Ir", "Ir", "Ir", "Ir", "Ir", "Ir", "Ir", "Ir", "Ir", "Te", "Te", "Te", "Te", "Te", "Te", "Te", "Te", "Te", "Te", "Te", "Te", "Te", "Te"], "positions_A": [[-26.512, 6.747, 20.005], [-26.518, 8.853, 21.461], [-24.674, 7.816, 18.564], [-28.355, 9.94, 20.03], [-28.365, 12.068, 21.458], [-26.513, 10.992, 18.596], [-30.184, 13.121, 19.993], [-30.194, 15.254, 21.411], [-28.331, 14.174, 18.552], [-32.02, 16.297, 19.953], [-32.027, 18.405, 21.422], [-30.176, 17.38, 18.518], [-22.83, 6.742, 20.005], [-22.823, 8.853, 21.454], [-20.988, 7.802, 18.547], [-24.677, 9.93, 20.036], [-24.664, 12.056, 21.465], [-22.847, 10.976, 18.572], [-26.508, 13.119, 20.027], [-26.511, 15.258, 21.441], [-24.672, 14.168, 18.569], [-28.339, 16.301, 19.975], [-28.349, 18.417, 21.431], [-26.492, 17.368, 18.539], [-19.152, 6.742, 19.998], [-19.152, 8.863, 21.439], [-17.31, 7.812, 18.55], [-20.997, 9.926, 20.004], [-20.978, 12.052, 21.432], [-19.159, 10.977, 18.539], [-22.833, 13.107, 20.01], [-22.815, 15.24, 21.434], [-21.005, 14.16, 18.531], [-24.664, 16.296, 19.999], [-24.663, 18.423, 21.437], [-22.829, 17.36, 18.539], [-15.477, 6.748, 20.011], [-15.491, 8.866, 21.453], [-13.65, 7.825, 18.566], [-17.318, 9.936, 20.002], [-17.323, 12.065, 21.424], [-15.47, 10.994, 18.561], [-19.155, 13.112, 19.967], [-19.141, 15.233, 21.401], [-17.304, 14.169, 18.511], [-20.991, 16.293, 19.978], [-20.992, 18.412, 21.43], [-19.157, 17.367, 18.534], [0.116, -0.197, 15.152], [-2.654, 2.75, 15.148], [-6.606, 1.734, 15.138], [-10.605, 0.784, 15.162], [-1.346, 6.283, 15.389], [-5.465, 5.555, 15.179], [-9.404, 4.571, 15.147], [-13.382, 3.606, 15.16], [-4.342, 8.918, 15.384], [-8.216, 8.2, 15.374], [-12.114, 7.236, 15.382], [-7.492, 11.617, 15.14], [-11.464, 10.672, 15.156], [-15.368, 9.75, 15.194], [-0.412, 2.062, 13.856], [-3.137, 5.095, 13.861], [-7.147, 3.978, 13.852], [-11.136, 3.031, 13.85], [-2.323, 8.121, 13.825], [-6.094, 7.81, 13.81], [-9.932, 6.898, 13.882], [-13.853, 5.94, 13.907], [-5.257, 10.836, 13.83], [-9.252, 10.009, 13.783], [-13.181, 9.046, 13.804], [-4.333, 1.136, 13.856], [-8.347, 0.164, 13.867], [-16.007, 11.954, 13.854], [-2.078, 0.447, 12.549], [-4.848, 3.389, 12.56], [-8.864, 2.402, 12.527], [-12.852, 1.453, 12.524], [-4.07, 6.982, 12.282], [-7.757, 6.157, 12.496], [-11.639, 5.25, 12.531], [-0.894, 4.314, 12.556], [-7.063, 9.686, 12.292], [-10.992, 8.725, 12.318], [-14.879, 7.759, 12.311], [-9.761, 12.336, 12.541], [-13.748, 11.366, 12.546], [-2.954, 10.397, 12.51], [0.0, 0.0, 9.74], [-2.89, 2.73, 9.74], [-6.831, 1.82, 9.74], [-10.772, 0.91, 9.74], [-1.839, 6.371, 9.74], [-5.78, 5.461, 9.74], [-9.721, 4.55, 9.74], [-13.662, 3.64, 9.74], [-4.729, 9.101, 9.74], [-8.67, 8.191, 9.74], [-12.611, 7.281, 9.74], [-7.619, 11.831, 9.74], [-11.56, 10.921, 9.74], [-15.501, 10.011, 9.74], [-0.613, 2.124, 8.379], [-3.503, 4.854, 8.379], [-7.444, 3.944, 8.379], [-11.385, 3.034, 8.379], [-2.452, 8.494, 8.379], [-6.393, 7.584, 8.379], [-10.334, 6.674, 8.379], [-14.275, 5.764, 8.379], [-5.342, 11.225, 8.379], [-9.283, 10.314, 8.379], [-13.224, 9.404, 8.379], [-4.554, 1.214, 8.379], [-8.495, 0.303, 8.379], [-16.114, 12.135, 8.379], [-2.277, 0.607, 6.966], [-5.167, 3.337, 6.966], [-9.108, 2.427, 6.966], [-13.049, 1.517, 6.966], [-4.116, 6.977, 6.966], [-8.057, 6.067, 6.966], [-11.998, 5.157, 6.966], [-1.226, 4.247, 6.966], [-7.006, 9.708, 6.966], [-10.947, 8.798, 6.966], [-14.888, 7.888, 6.966], [-9.896, 12.438, 6.966], [-13.837, 11.528, 6.966], [-3.065, 10.618, 6.966]]}}], "notes_on_the_results": {"notes": ["the contact's top layer has distorted, by up to 0.35 Å, as in a charge density wave that fits this cell or by the sheet's pull, while the slab's bottom was held flat, so the barriers include any change that this makes in the contact"]}, "run_times": ["starting structure from the learned potential PET-MAD (132 atoms): 96 s on 16 vCPUs (AMD EPYC).", "r²SCAN+rVV10 relaxation in our DFT code (132 atoms): 1,041 s on 60 vCPUs (AMD EPYC).", "r²SCAN+rVV10 single point in our DFT code (132 atoms): 211 s on 60 vCPUs (AMD EPYC).", "r²SCAN+rVV10 single points on the whole and its two parts in our DFT code (132 atoms): 837 s on 60 vCPUs (Intel Xeon).", "single point in r²SCAN+rVV10, in our DFT code (84 atoms): 145 s on 16 vCPUs (AMD EPYC)."]}